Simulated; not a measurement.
{"subject": "A step of wet etching: the Si–P bond of SiH₂(OH)–PH₂, attacked in water by NH₂O⁻, with 3 further water molecules", "context": "The cluster is a free molecule that stands for one site of phosphorus-doped silicon, with no lattice to hold it. The etchant is met in alkalis with hydroxylamine. Clusters and etchants are crossed systematically, so this needn't be a workable etch, and one step's rate isn't a film's etch rate.", "cluster_smiles": "O[SiH2:1][PH2:2]", "etchant_smiles": "[O-:3]N", "numbered_atoms": "1 is the centre, 2 leaves it, and 3 or an atom like it attacks. Protons on N, O, S and halogens are free to move, so the names are of the starting forms.", "total_charge": -1, "method": {"search": "A learned potential (OrbMol-v2), with a correction for the solvent that we fitted to DFT, searched at random for the complexes, intermediates and saddles, with protons passing directly or by way of the other molecules. It kept only paths on which the named etchant breaks the named bond, though a water may bind the centre too, and which leave the cluster's other bonds whole. So an attack by another of the molecules, on another bond or on a capping group may be faster. Most of that search ran on a quicker network that we taught to copy the potential, which then refined the lowest. All structures are closed shells, so no path by way of radicals, or of the solid's own electrons and holes, was searched.", "structures_and_vibrations": "B3LYP-D4 in PySCF, in a C-PCM continuum of water with SMD's radii (but at least 2 Å for metals), then converged the lowest candidates, followed each saddle downhill to both its ends by relaxations in short steps, and gave the vibrations, by differences of its forces. Its basis is def2-SVP on H to F, and def2-TZVP on heavier atoms without the main groups' f functions, with diffuse functions on N, chalcogens and halogens. Every structure, vibration and energy here is from DFT or beyond. ", "energies": "Final energies are single points by PySCF, in the def2-TZVPD basis with density fitting, in SMD's continuum of water at 25 °C, with SMD18's radii for Br and I and at least 2 Å for each metal. Elements past Kr have def2's scalar-relativistic core potentials, and there is no other relativity, no spin–orbit coupling and no counterpoise correction. The second continuum is C-PCM, with 1.2 times the van der Waals radii (1.32 Å for H, and at least 2.4 Å for metals) and no surface tensions. The values in a vacuum are on the same structures. There most ions with two or more negative charges don't bind their last electrons, which only the basis holds in. CCSD(T) is a composite estimate of its basis limit in a vacuum, with ωB97M-V's solvation energy added: Hartree–Fock in quadruple zeta, MP2's correlation extrapolated from triple and quadruple zeta (both by PySCF), and Psi4's DLPNO-CCSD(T) less its local MP2 in triple zeta, with its normal cut-offs, but for a tight one on pairs and looser ones on triples. The bases are jun-cc-pV(n+d)Z for H, B to F and Al to Cl, cc-pwCVnZ for the d block, and aug-cc-pwCVnZ less its highest diffuse shell for the heavier p block, with core potentials from Cu on. The d block's outer cores and the heavier p block's d shells are correlated, and other cores are frozen. On 14 small reactions of ours, the local approximation was 0.014 eV (0.6% of their mean size) from canonical CCSD(T) on average, and at most 0.04 eV (3%), and bound every complex a little too weakly.", "charges_and_bond_orders": "Charges, Wiberg's bond orders (both in intrinsic atomic orbitals) and frontier levels are ωB97M-V's in SMD. Atoms are numbered by their lines in that point's own structure, and angles are in degrees.", "free_energies": "A free energy adds to each method's energy the zero-point and thermal terms of a rigid rotor and harmonic oscillator, with Grimme's free-rotor entropy for soft modes, at 1 mol/L. Each state is the lowest arrangement that was found for it, with no symmetry number or entropy of conformers, so values are for one bond. Changes of conformer and of hydrogen bonds, the moves of protons away from an intermediate's centre or within the reactants' and products' complexes, and a metal's uptake of water are all taken to be fast.", "barriers_and_rates": "The barrier is the largest rise in free energy along the path, from the separate reactants, their complex, or any intermediate that is reached before that rise's top. B3LYP-D4, with estimated thermal terms, judges which minima off the path are so reached. But where such a minimum seemed deep enough to raise the barrier, and its way in lay within about 30 kJ/mol of that top, ωB97M-V at 25 °C settles it for all methods. Every method's barrier is along the path that is lowest by ωB97M-V, which needn't be its own lowest. Rates are Eyring's, with no tunnelling or recrossing. The continuum is that of pure water at 25 °C at every temperature, which is a rough stand-in for a hot or concentrated bath, and its own entropy is counted in the energy. Bringing molecules together costs a gas's entropy here, so a barrier from the separate reactants probably grows too fast with temperature, by roughly 15 kJ/mol in 100 K, and these rates give no reliable activation energy."}, "known_errors": "These calculations missed their check against measurements, in every method. On 31 measured rates of molecules in water, ωB97M-V's barriers are 13 kJ/mol (17%) off on average, which is over a hundredfold in rate. It orders 49 of 53 clearly different pairs of molecules' rates rightly, but its differences are about as far off as the measured ones are large. Against 19 etch rates of Si, Ge and their compounds, each taken as one site's barrier, it's 27 kJ/mol (30%) off, and orders only 16 of 21 clear pairs rightly, so it doesn't predict selectivities. Its 22 activation energies are 30 kJ/mol (51%) too low on average. No molecule tested an oxidation, fluoride's attack on Si, or any bond of Si or Ge but Si–O, and nothing tested HfO₂, ZrO₂, a low-k film or any III–V compound but AlN. In our own tests, three new searches in place of the one, with an earlier and less thorough way of following them up, moved 102 barriers by 4 kJ/mol (6%) on average, 13 of them by over 10, and by at most 26. Converging and vibrating the structures again in a triple-zeta basis on every atom moved 21 smaller cases' barriers by 1.2 kJ/mol (1.4%) on average, and by at most 4. The forces leave out the grid's response. Adding it, on a finer grid, moved 34 structures' free energies by 0.3 kJ/mol on average (0.4% of a typical barrier), and by at most 3.", "separate_reactants": {"about": "The zero of every level is the cluster alone at 1 mol/L, and the etchant together with its waters at 1 mol/L, each in the continuum. The etchant's waters are arranged as in a further search, for forms with fewer hydrogen bonds, whose softer vibrations lower the free energy. ", "cluster": {"centre": "Si2", "centre's_charge": 1.01, "centre's_neighbours": [{"atoms": "Si2–P3", "group": "PH₂, which leaves", "length_ang": 2.26, "bond_order": 0.98, "charge": -0.17}, {"atoms": "Si2–O1", "group": "OH", "length_ang": 1.663, "bond_order": 0.74, "charge": -0.91, "hydrogen_bonds_accepted": 0, "angle_from_the_leaving_atom": 115}, {"atoms": "Si2–H5", "group": "H", "length_ang": 1.486, "bond_order": 0.89, "charge": -0.18, "angle_from_the_leaving_atom": 107}, {"atoms": "Si2–H6", "group": "H", "length_ang": 1.48, "bond_order": 0.92, "charge": -0.16, "angle_from_the_leaving_atom": 109}], "highest_filled_eV": -9.436, "lowest_empty_eV": 1.012}, "etchant_with_its_waters": {"molecules": "H₂NO⁻ + 3 H₂O", "highest_filled_eV": -8.154, "imaginary_modes_counted_as_real_per_cm": ["20i"]}}, "mechanism": "associative: the centre takes a new group, and the bond breaks afterwards", "lowest_path_found": [{"point": "the reactants' complex", "molecules": "SiH₄PO⁻ + H₃NO + 3 H₂O", "free_energy_at_25_C_kJ_per_mol": {"ωB97M-V": -11.4, "PBE0-D3(BJ)": -14.6, "r²SCAN-D4": -16.1, "LC-ωPBE-D3(BJ)": -7.9, "CCSD(T)": -12.4, "ωB97M-V in C-PCM": -18.4}, "energy_without_thermal_terms_by_ωB97M-V_kJ_per_mol": -82.3, "centre": "Si2", "centre's_charge": 1.0, "centre's_neighbours": [{"atoms": "Si2–P3", "group": "PH₂, which leaves", "length_ang": 2.282, "bond_order": 0.92, "charge": -0.22}, {"atoms": "Si2–O1", "group": "O", "length_ang": 1.609, "bond_order": 0.91, "charge": -1.03, "hydrogen_bonds_accepted": 3, "angle_from_the_leaving_atom": 116}, {"atoms": "Si2–H10", "group": "H", "length_ang": 1.496, "bond_order": 0.87, "charge": -0.21, "angle_from_the_leaving_atom": 104}, {"atoms": "Si2–H11", "group": "H", "length_ang": 1.496, "bond_order": 0.87, "charge": -0.21, "angle_from_the_leaving_atom": 104}], "imaginary_modes_counted_as_real_per_cm": ["15i"]}, {"point": "saddle 1", "what": "Between the two ends of its descents, Si2–O4 forms.", "unstable_mode_per_cm": "72i", "that_mode_mostly_changes": ["Si2–O4"], "free_energy_at_25_C_kJ_per_mol": {"ωB97M-V": 22.3, "PBE0-D3(BJ)": 20.5, "r²SCAN-D4": 16.7, "LC-ωPBE-D3(BJ)": 25.6, "CCSD(T)": 25.5, "ωB97M-V in C-PCM": 19.7}, "energy_without_thermal_terms_by_ωB97M-V_kJ_per_mol": -50.3, "centre": "Si2", "centre's_charge": 1.01, "centre's_neighbours": [{"atoms": "Si2–P3", "group": "PH₂, which leaves", "length_ang": 2.269, "bond_order": 0.92, "charge": -0.2}, {"atoms": "Si2–O1", "group": "OH", "length_ang": 1.659, "bond_order": 0.77, "charge": -0.95, "hydrogen_bonds_accepted": 0, "angle_from_the_leaving_atom": 116}, {"atoms": "Si2–O4", "group": "O(N)", "length_ang": 2.495, "bond_order": 0.13, "charge": -0.64, "hydrogen_bonds_accepted": 2, "angle_from_the_leaving_atom": 77}, {"atoms": "Si2–H10", "group": "H", "length_ang": 1.504, "bond_order": 0.85, "charge": -0.23, "angle_from_the_leaving_atom": 103}, {"atoms": "Si2–H11", "group": "H", "length_ang": 1.484, "bond_order": 0.87, "charge": -0.21, "angle_from_the_leaving_atom": 115}]}, {"point": "intermediate 1", "what": "an adduct", "molecules": "SiH₇PNO₂⁻ + 3 H₂O", "free_energy_at_25_C_kJ_per_mol": {"ωB97M-V": -6.6, "PBE0-D3(BJ)": -2.5, "r²SCAN-D4": -3.8, "LC-ωPBE-D3(BJ)": -2.5, "CCSD(T)": -5.4, "ωB97M-V in C-PCM": -2.9}, "energy_without_thermal_terms_by_ωB97M-V_kJ_per_mol": -79.3, "centre": "Si2", "centre's_charge": 1.02, "centre's_neighbours": [{"atoms": "Si2–P3", "group": "PH₂, which leaves", "length_ang": 2.3, "bond_order": 0.88, "charge": -0.24}, {"atoms": "Si2–O1", "group": "OH", "length_ang": 1.77, "bond_order": 0.56, "charge": -0.97, "hydrogen_bonds_accepted": 0, "angle_from_the_leaving_atom": 94}, {"atoms": "Si2–O4", "group": "O(N)", "length_ang": 1.896, "bond_order": 0.44, "charge": -0.6, "hydrogen_bonds_accepted": 2, "angle_from_the_leaving_atom": 91}, {"atoms": "Si2–H10", "group": "H", "length_ang": 1.49, "bond_order": 0.86, "charge": -0.22, "angle_from_the_leaving_atom": 115}, {"atoms": "Si2–H11", "group": "H", "length_ang": 1.501, "bond_order": 0.85, "charge": -0.24, "angle_from_the_leaving_atom": 119}]}, {"point": "saddle 2", "what": "Between the two ends of its descents, Si2–P3 breaks.", "unstable_mode_per_cm": "100i", "that_mode_mostly_changes": ["Si2–P3"], "free_energy_at_25_C_kJ_per_mol": {"ωB97M-V": 4.5, "PBE0-D3(BJ)": 12.8, "r²SCAN-D4": 12.8, "LC-ωPBE-D3(BJ)": 19.2, "CCSD(T)": 5.1, "ωB97M-V in C-PCM": -5.1}, "energy_without_thermal_terms_by_ωB97M-V_kJ_per_mol": -60.2, "centre": "Si2", "centre's_charge": 1.3, "centre's_neighbours": [{"atoms": "Si2–P3", "group": "PH₂, which leaves", "length_ang": 3.201, "bond_order": 0.2, "charge": -0.71}, {"atoms": "Si2–O1", "group": "OH", "length_ang": 1.665, "bond_order": 0.7, "charge": -0.9, "hydrogen_bonds_accepted": 1, "angle_from_the_leaving_atom": 77}, {"atoms": "Si2–O4", "group": "O(N)", "length_ang": 1.691, "bond_order": 0.66, "charge": -0.66, "hydrogen_bonds_accepted": 0, "angle_from_the_leaving_atom": 178}, {"atoms": "Si2–H10", "group": "H", "length_ang": 1.475, "bond_order": 0.86, "charge": -0.21, "angle_from_the_leaving_atom": 76}, {"atoms": "Si2–H11", "group": "H", "length_ang": 1.473, "bond_order": 0.88, "charge": -0.19, "angle_from_the_leaving_atom": 79}], "other_imaginary_modes_counted_as_real_per_cm": ["31i"]}, {"point": "intermediate 2", "what": "an intermediate with the bond broken and a new group on the centre", "molecules": "SiH₅NO₂ + H₂P⁻ + 3 H₂O", "free_energy_at_25_C_kJ_per_mol": {"ωB97M-V": -13.7, "PBE0-D3(BJ)": -8.8, "r²SCAN-D4": -13.2, "LC-ωPBE-D3(BJ)": -0.4, "CCSD(T)": -13.4, "ωB97M-V in C-PCM": -23.6}, "energy_without_thermal_terms_by_ωB97M-V_kJ_per_mol": -78.2, "centre": "Si2", "centre's_charge": 1.36, "centre's_neighbours": [{"atoms": "Si2–P3", "group": "PH₂, which leaves", "length_ang": 4.216, "bond_order": 0, "charge": -0.68}, {"atoms": "Si2–O1", "group": "OH", "length_ang": 1.638, "bond_order": 0.78, "charge": -0.91, "hydrogen_bonds_accepted": 1, "angle_from_the_leaving_atom": 41}, {"atoms": "Si2–O4", "group": "O(N)", "length_ang": 1.673, "bond_order": 0.7, "charge": -0.66, "hydrogen_bonds_accepted": 0, "angle_from_the_leaving_atom": 124}, {"atoms": "Si2–H10", "group": "H", "length_ang": 1.479, "bond_order": 0.88, "charge": -0.21, "angle_from_the_leaving_atom": 69}, {"atoms": "Si2–H11", "group": "H", "length_ang": 1.475, "bond_order": 0.89, "charge": -0.18, "angle_from_the_leaving_atom": 132}]}, {"point": "saddle 3", "what": "Between the two ends of its descents, H9 moves from O1 to P3.", "unstable_mode_per_cm": "1090i", "that_mode_mostly_changes": ["O1–H9", "P3–H9"], "free_energy_at_25_C_kJ_per_mol": {"ωB97M-V": -10.7, "PBE0-D3(BJ)": -10.2, "r²SCAN-D4": -19.2, "LC-ωPBE-D3(BJ)": -0.5, "CCSD(T)": -9.5, "ωB97M-V in C-PCM": -18.9}, "energy_without_thermal_terms_by_ωB97M-V_kJ_per_mol": -66.7, "centre": "Si2", "centre's_charge": 1.35, "centre's_neighbours": [{"atoms": "Si2–P3", "group": "PH₂, which leaves", "length_ang": 3.988, "bond_order": 0, "charge": -0.49}, {"atoms": "Si2–O1", "group": "OH", "length_ang": 1.619, "bond_order": 0.85, "charge": -0.98, "hydrogen_bonds_accepted": 1, "angle_from_the_leaving_atom": 42}, {"atoms": "Si2–O4", "group": "O(N)", "length_ang": 1.683, "bond_order": 0.68, "charge": -0.66, "hydrogen_bonds_accepted": 0, "angle_from_the_leaving_atom": 122}, {"atoms": "Si2–H10", "group": "H", "length_ang": 1.484, "bond_order": 0.86, "charge": -0.22, "angle_from_the_leaving_atom": 69}, {"atoms": "Si2–H11", "group": "H", "length_ang": 1.481, "bond_order": 0.88, "charge": -0.2, "angle_from_the_leaving_atom": 136}], "other_changing_bonds": [{"atoms": "O1–H9", "length_ang": 1.196, "bond_order": 0.43}, {"atoms": "P3–H9", "length_ang": 1.785, "bond_order": 0.48}]}, {"point": "the products' complex", "molecules": "SiH₄NO₂⁻ + H₃P + 3 H₂O", "free_energy_at_25_C_kJ_per_mol": {"ωB97M-V": -73.5, "PBE0-D3(BJ)": -57.8, "r²SCAN-D4": -67.6, "LC-ωPBE-D3(BJ)": -61.6, "CCSD(T)": -71.7, "ωB97M-V in C-PCM": -74.8}, "energy_without_thermal_terms_by_ωB97M-V_kJ_per_mol": -134.5, "centre": "Si2", "centre's_charge": 1.33, "centre's_neighbours": [{"atoms": "Si2–P3", "group": "PH₃, which leaves", "length_ang": 4.396, "bond_order": 0, "charge": 0.04}, {"atoms": "Si2–O1", "group": "O", "length_ang": 1.591, "bond_order": 0.98, "charge": -1.09, "hydrogen_bonds_accepted": 2}, {"atoms": "Si2–O4", "group": "O(N)", "length_ang": 1.696, "bond_order": 0.65, "charge": -0.67, "hydrogen_bonds_accepted": 0}, {"atoms": "Si2–H10", "group": "H", "length_ang": 1.49, "bond_order": 0.85, "charge": -0.22}, {"atoms": "Si2–H11", "group": "H", "length_ang": 1.493, "bond_order": 0.84, "charge": -0.24}]}], "barrier": {"at_25_C_kJ_per_mol": {"ωB97M-V": 33.7, "PBE0-D3(BJ)": 35.2, "r²SCAN-D4": 32.8, "LC-ωPBE-D3(BJ)": 33.4, "CCSD(T)": 37.8, "ωB97M-V in C-PCM": 38.1}, "range_over_the_methods_kJ_per_mol": 5.3, "that_range_as_percent_of_ωB97M-V's_barrier": 16, "by_ωB97M-V_it_runs": "from the reactants' complex to saddle 1", "its_parts_by_ωB97M-V_kJ_per_mol": {"energy_in_a_vacuum": 25.5, "the_continuum": 6.5, "zero_point_energy": -2.6, "thermal_enthalpy": -3.3, "minus_T_times_entropy": 7.6}, "the_same_rise_by_the_structures'_B3LYP-D4_kJ_per_mol": 44.8}, "rates": [{"celsius": 25, "barrier_by_ωB97M-V_kJ_per_mol": 33.7, "log10_of_the_rate_per_second_with_1_mol_per_L_of_etchant": {"ωB97M-V": 6.9, "PBE0-D3(BJ)": 6.6, "r²SCAN-D4": 7.0, "LC-ωPBE-D3(BJ)": 6.9, "CCSD(T)": 6.2, "ωB97M-V in C-PCM": 6.1}, "log10_of_the_dilute_rate_constant_from_the_separate_reactants_by_ωB97M-V_L_per_mol_s": 8.9}, {"celsius": 80, "barrier_by_ωB97M-V_kJ_per_mol": 34.8, "log10_of_the_rate_per_second_with_1_mol_per_L_of_etchant": {"ωB97M-V": 7.7, "PBE0-D3(BJ)": 7.5, "r²SCAN-D4": 7.9, "LC-ωPBE-D3(BJ)": 7.4, "CCSD(T)": 7.1, "ωB97M-V in C-PCM": 7.1}}], "net_reaction": {"about": "That bond's reaction with the neutral reagent, between separate molecules in the continuum with no explicit water, each at 1 mol/L but for water, which is pure. Against eight measured equilibria, ωB97M-V's net reactions are 28 kJ/mol (109%) too favourable for the four in which HF replaces a borate's OH, and 6 (47%) off on average for the rest.", "smiles": "NO + O[SiH2]P >> NO[SiH2]O + P", "free_energy_at_25_C_kJ_per_mol": {"ωB97M-V": -77.1, "PBE0-D3(BJ)": -60.1, "r²SCAN-D4": -72.3, "LC-ωPBE-D3(BJ)": -66.1, "CCSD(T)": -75.3, "ωB97M-V in C-PCM": -79.6}, "energy_without_thermal_terms_by_ωB97M-V_kJ_per_mol": -73.9}, "other_saddles_or_held_points": {"about": "These are the structures' own B3LYP-D4 energies, with no thermal terms, above the reactants' complex. None is on the paths above.", "list": [{"between": ["the products' complex", "an intermediate with the bond broken and a new group on the centre"], "is_a_saddle": true, "energy_kJ_per_mol": 36.7, "changing_bonds_ang": ["P–H 1.83", "N–H 1.26"]}, {"between": ["the reactants' complex", "an adduct"], "is_a_saddle": true, "energy_kJ_per_mol": 56.4, "changing_bonds_ang": ["Si–O 2.46"]}, {"between": ["intermediate 1", "an adduct"], "is_a_saddle": true, "energy_kJ_per_mol": 65.3, "changing_bonds_ang": ["O–H 1.28", "N–H 1.22"]}, {"between": ["an intermediate with the bond broken and a new group on the centre", "an adduct"], "is_a_saddle": true, "energy_kJ_per_mol": 71.6, "changing_bonds_ang": ["Si–P 3.18"]}]}, "starts_in_the_search": 9253, "series": ["SiH₂(OH) bound to a dopant, in which what changes is the group that leaves", "SiH₂(OH)–PH₂ with each etchant"], "structures_ang": {"the separate cluster": ["O -0.618 0.122 1.534", "Si -0.725 0.323 -0.113", "P 1.170 -0.097 -1.269", "H -0.340 -0.743 1.875", "H -1.784 -0.552 -0.681", "H -1.094 1.745 -0.291", "H 2.025 0.583 -0.359", "H 1.367 -1.383 -0.695"], "the reactants' complex": ["O 0.824 0.012 -0.301", "Si 2.020 0.523 -1.247", "P 1.808 2.645 -2.060", "O -1.110 -1.382 -1.371", "N -2.006 -1.796 -0.340", "O -0.422 1.649 1.349", "O 1.098 -1.578 1.857", "O -1.645 -0.723 2.235", "H 1.096 -1.015 1.037", "H 2.186 -0.321 -2.470", "H 3.345 0.530 -0.551", "H 0.454 2.497 -2.472", "H 1.489 3.242 -0.810", "H -0.387 -0.841 -0.919", "H -1.976 -2.821 -0.329", "H 0.069 1.078 0.681", "H -0.999 2.217 0.818", "H -2.944 -1.553 -0.675", "H 0.195 -1.429 2.202", "H -1.788 -1.114 1.329", "H -1.307 0.178 2.036"], "saddle 1": ["O -2.154 -0.879 1.693", "Si -1.239 0.497 1.838", "P 0.892 0.183 2.551", "O -0.152 -0.620 -0.110", "N -0.664 -1.951 -0.166", "O -1.153 0.728 -2.087", "O 1.476 1.218 -2.939", "O 2.299 -0.524 -0.906", "H -1.768 -1.507 0.999", "H -1.904 1.132 3.028", "H -1.396 1.511 0.766", "H 1.529 0.974 1.563", "H 0.907 1.195 3.553", "H 0.101 -2.593 0.071", "H -0.911 -2.158 -1.140", "H -1.620 1.486 -1.705", "H -0.798 0.211 -1.285", "H 0.518 1.146 -2.727", "H 1.889 0.642 -2.255", "H 2.807 -0.118 -0.189", "H 1.340 -0.571 -0.554"], "intermediate 1": ["O -2.912 1.664 -1.283", "Si -1.484 0.900 -0.566", "P -0.032 2.505 -1.346", "O -0.050 -0.130 0.123", "N 0.526 0.247 1.366", "O -0.334 -2.824 0.170", "O 2.049 -0.680 -1.507", "O 1.909 -2.103 1.893", "H -3.156 2.506 -0.871", "H -1.666 -0.279 -1.459", "H -1.978 1.004 0.848", "H 0.906 2.563 -0.280", "H -0.763 3.648 -0.923", "H 1.274 -0.478 -0.922", "H 1.009 1.142 1.221", "H -0.283 -1.832 0.115", "H -0.120 -3.129 -0.724", "H -0.254 0.459 2.002", "H 2.556 -1.339 -1.012", "H 1.305 -2.646 1.352", "H 1.498 -1.198 1.801"], "saddle 2": ["O -0.095 1.479 -0.097", "Si -1.282 0.900 -1.111", "P -2.941 2.422 1.165", "O -0.386 0.157 -2.337", "N 0.379 -0.987 -1.924", "O 2.569 0.678 0.279", "O -0.051 -2.425 0.435", "O 2.220 -1.685 1.765", "H -0.557 1.936 0.642", "H -2.115 -0.161 -0.513", "H -2.003 1.907 -1.908", "H -2.532 1.906 2.434", "H -2.456 3.737 1.447", "H 1.355 -0.674 -1.901", "H 0.311 -1.638 -2.712", "H 2.495 -0.151 0.801", "H 1.640 0.962 0.145", "H -0.851 -2.102 0.877", "H 0.022 -1.883 -0.400", "H 1.395 -2.008 1.319", "H 2.883 -2.370 1.592"], "intermediate 2": ["O 0.846 1.196 -0.022", "Si 0.713 1.250 -1.653", "P -1.635 1.995 1.769", "O 0.905 -0.263 -2.341", "N -0.115 -1.218 -1.989", "O -0.255 -2.491 1.728", "O -1.981 -0.933 0.137", "O 2.058 -0.982 1.175", "H 0.009 1.409 0.548", "H -0.611 1.800 -2.020", "H 1.841 1.990 -2.248", "H -0.706 2.295 2.809", "H -1.573 3.300 1.197", "H 0.405 -2.039 -1.665", "H -0.539 -1.490 -2.882", "H 0.581 -1.995 1.578", "H -1.361 -0.943 -0.636", "H -1.843 -0.056 0.557", "H -0.920 -1.983 1.210", "H 2.515 -0.671 1.971", "H 1.665 -0.171 0.775"], "saddle 3": ["O 0.517 1.589 0.149", "Si 0.964 1.410 -1.397", "P -2.398 1.424 0.748", "O 1.834 -0.004 -1.671", "N 1.093 -1.219 -1.459", "O -1.606 -1.540 -0.679", "O -0.513 -2.219 1.856", "O 1.403 -0.174 2.020", "H -0.652 1.552 0.399", "H -0.230 1.400 -2.278", "H 1.954 2.425 -1.826", "H -2.358 1.653 2.152", "H -2.795 2.752 0.419", "H 1.579 -1.695 -0.692", "H 1.275 -1.780 -2.297", "H -0.698 -1.318 -1.013", "H -1.988 -0.684 -0.403", "H 0.171 -1.515 1.922", "H -0.947 -2.047 0.993", "H 2.269 -0.494 1.727", "H 1.128 0.484 1.330"], "the products' complex": ["O 1.756 -0.060 -0.240", "Si 1.116 1.354 0.109", "P -1.236 -0.840 3.107", "O -0.492 1.289 0.644", "N -1.421 0.747 -0.312", "O -0.769 0.176 -3.041", "O 0.361 -2.268 0.324", "O 1.853 -0.804 -2.744", "H -2.269 0.116 2.931", "H 1.723 2.040 1.284", "H 1.125 2.280 -1.062", "H -1.735 -1.347 4.336", "H -0.319 0.064 3.702", "H -1.742 -0.137 0.097", "H -2.227 1.378 -0.275", "H 0.150 -0.175 -3.019", "H -0.962 0.402 -2.097", "H 0.882 -1.437 0.125", "H -0.171 -2.027 1.103", "H 2.512 -0.255 -3.193", "H 1.866 -0.498 -1.779"]}, "run_times": ["search by a learned potential (OrbMol-v2) plus a model of solvation, 2 runs (13 to 21 atoms): 217 to 953 s each on 16 vCPUs (AMD EPYC, Intel Xeon).", "convergence of saddles, with the descents to their ends, by B3LYP-D4 in C-PCM water, in PySCF, 8 runs (21 atoms): 194 to 920 s each on 8 vCPUs (AMD EPYC, Intel Xeon).", "relaxation of the lowest candidates by B3LYP-D4 in C-PCM water, in PySCF, 5 runs (21 atoms): 42 to 475 s each on 8 vCPUs (AMD EPYC).", "vibrations by B3LYP-D4 in C-PCM water, in PySCF, 7 runs (21 atoms): 313 to 627 s each on 16 vCPUs (AMD EPYC, Intel Xeon).", "def2-TZVPD single points in PySCF, in four functionals in SMD water, and in ωB97M-V also in C-PCM and a vacuum, 17 runs (4 to 21 atoms): 18 to 569 s each on 4 vCPUs (AMD EPYC, Intel Xeon).", "search by a learned potential (OrbMol-v2) plus a model of solvation, 4 runs (4 to 9 atoms): 14 to 237 s each on 4 vCPUs (AMD EPYC, Intel Xeon).", "relaxation of the lowest candidates by B3LYP-D4 in C-PCM water, in PySCF, 5 runs (4 to 13 atoms): 14 to 147 s each on 4 vCPUs (AMD EPYC, Intel Xeon).", "vibrations by B3LYP-D4 in C-PCM water, in PySCF, 5 runs (4 to 13 atoms): 8 to 181 s each on 4 vCPUs (AMD EPYC, Intel Xeon)."]}